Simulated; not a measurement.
{"fragment": "HI", "formula": "HI", "covered_by": "I*, 7 in the cell, or 6.0 a nm²", "face": "Al₃Sc(111)", "about": "Part of a network of reactions for the thermal atomic layer deposition of Al3Sc on itself. The slab was cut from the crystal at rev-vdW-DF2's lattice (a = 4.094 Å), and is 7.3 Å thick, with its lowest 50% of atoms held and Al and Sc outermost. In rev-vdW-DF2 it had the lowest surface energy of 9 endings of 5 low-index faces that aren't polar, each in its smallest cell, at chemical potentials midway between those of the film's equilibria with its two neighbouring solids. In rev-vdW-DF2's tests of this slab with Cl, CO and an adatom, a finer k-mesh than the energies' moved an energy of adsorption by up to 0.03 eV (2.3%), a wider cell (where the site was the same) by 0.04 eV (2.8%), and more held layers by 0.11 eV (7.6%), where the percentages are of those energies' mean size.", "method": "Plane-wave PAW DFT in our DFT code. rev-vdW-DF2 made the structures and vibrations, from starts that learned potentials proposed, and r²SCAN+rVV10, optB88-vdW and RPBE are single points on those structures. optB88-vdW is close kin to rev-vdW-DF2, so their agreement shows little. RPBE has no dispersion, so it binds large fragments too weakly, to the slab and to each other. A star marks what is adsorbed. Energies are electronic, with no zero-point energy unless they say so. PET-MAD ran with D3 dispersion. The slab is Al48Sc16, with its lowest 32 atoms held, in a cell of 1.16 nm² by 27.5 Å, with a dipole correction. Its k-mesh is 2×2 shifted for structures and 3×3 shifted for energies, which are extrapolated from a Gaussian smearing of 0.2 eV. Each energy had a search for lower electronic states. rev-vdW-DF2's also tested for a magnet, and the other methods have spin only where it found one. In a bond or a structure the slab's atoms are marked (s) and the layer's (l), and z is from the slab's highest atom under the layer alone. Atoms count as bonded within 1.22 times the sum of their covalent radii plus 0.1 Å, and hollows of different stacking aren't told apart. Wavenumbers are with the slab held still, so by the reduced mass the stretch of a bond to one of its atoms is too low, by up to about half where that atom is much the lighter. The layer is held still too, so the stretch of a heavy atom's bond to one of its light atoms can be several times too low. The layer's copies are spectators, and whatever the equation names is added to them. Every structure has that same count, which stay whole on the slab but are arranged anew, and its energy is taken against the layer alone, as its own search arranged it, which needn't be the lowest way. What is added can squeeze the spectators into the rest of a small cell, which can cost more than on a wide face at this coverage. Only a metal atom that is added, bare or in a complex, may bond to spectators, and not if one of its ligands is their like. Any other bond to one counts as another species, and so as another step. Whether such a layer would form, or last at a process's temperature, isn't tested here.", "the_layer_alone_in_rev-vdW-DF2": {"copies_by_their_bonds": {"I to 2 Al and 1 Sc": 5, "I to 1 Al and 1 Sc": 1, "I to 1 Sc": 1}}, "known_errors": ["Against 9 binding energies of H, O and small molecules on Ru, Rh and Ir, derived from measurements, the mean absolute error was 0.33 eV (29% of the mean size) in rev-vdW-DF2, 0.49 (43%) in r²SCAN+rVV10, 0.33 (29%) in optB88-vdW and 0.29 (25%) in RPBE. In rev-vdW-DF2, all of them were too strong. RPBE's error is mostly that of NH₃ and two alkanes, which it binds too weakly or not at all. In rev-vdW-DF2, 7 differences between them of over 0.2 eV (0.61 on average) were 25% off, and 100% had the right sign. So rev-vdW-DF2 missed our pass mark (0.2 eV and 25%, with differences under 50% off and 85% right in sign). Trends between faces are barely tested. No measured case had a halogen, a precursor or a large ligand, or was on Mo or a compound.", "That check is of clean faces. Among spectators only two values were checked, water's binding among O on Ru and CO's barrier to burning among O on Rh (with 0.44 of a layer, against the measured 0.5), and the mean absolute error was 0.18 eV (20% of the mean size) in rev-vdW-DF2, 0.33 (37%) in r²SCAN+rVV10, 0.18 (21%) in optB88-vdW and 0.27 (30%) in RPBE. These are too few for a pass.", "A lower arrangement may exist. A fragment that is no step's reactant has seldom had such a start.", "Of 161 random states and tops on covered faces, a search twice as long from another seed found one lower by over 0.1 eV for 29 (18%), by 1.12 eV at most, and only a higher one for 25. It found one for 1 of the 2 that had none.", "In 14 random cases with no spin in the narrower cells, VASP's r²SCAN+rVV10 gave the saddles' heights over their two ends within 0.008 eV of this program's on average (1.0% of their mean size), and 0.04 eV at worst."], "search": "The learned potential PET-MAD relaxed 64 starts, and then 32 changes to the lowest. Some were set aside, as it broke up (13 starts); it bonded to a spectator (4 starts); a spectator rose out of contact with the slab (3 starts). Another learned potential relaxed the lowest again. DFT relaxed 5 of the proposed structures.", "reaction": "HI(g) → HI*", "its_energy_eV": {"covered": {"rev-vdW-DF2": -0.25, "r²SCAN+rVV10": -0.26, "optB88-vdW": -0.3, "RPBE": 0.04, "range": "0.34 eV, 160% of their mean size (0.05 eV without RPBE)", "signs": "differ, but only by RPBE's"}, "clean": {"rev-vdW-DF2": -0.53, "r²SCAN+rVV10": -0.53, "optB88-vdW": -0.56, "RPBE": -0.1}}, "rise_from_the_clean_face_eV": {"rev-vdW-DF2": 0.28, "r²SCAN+rVV10": 0.26, "optB88-vdW": 0.26, "RPBE": 0.14, "range": "0.14 eV, 60% of their mean size (0.02 eV without RPBE)", "signs": "agree"}, "in_rev-vdW-DF2": {"bonded": "it lies clear of the slab", "bonded_on_the_clean_face": "I to 1 Sc", "bonds_to_the_slab_Å": "none, and the nearest contact is 4.57 Å", "own_bonds_Å": {"I1–H2": 1.65}, "bader_charge_e": -0.05, "bader_charges_e": {"I1": -0.02, "H2": -0.03}, "work_function_eV": {"the_layer_alone": 4.71, "with_it": 4.93}, "wavenumbers_cm-1": "15 22 33 257 282 1962", "to_the_nearest_spectators_Å": ["H2–I(l) 2.63", "I1–I(l) 4.19", "I1–I(l) 4.22"], "structure_Å": "I1 0.00 0.00 5.48; H2 0.69 -0.91 4.30; I(l) 1.78 -2.63 2.63; I(l) 0.75 2.67 2.34; I(l) -2.31 -1.40 2.24"}, "notes": ["HI* is bound differently on the clean face (I to 1 Sc), so the two faces' values are of unlike states."], "run_times": ["a search for a fragment's layers with the learned potential PET-MAD (76 atoms): 1,589 s on 16 vCPUs (AMD EPYC).", "anneals by molecular dynamics, and relaxations with a learned potential, and not DFT (71 atoms): 142 s on one shared H100.", "relaxations with a learned potential, and not DFT, 2 runs (71 to 73 atoms): 1 s each on one shared H100.", "rev-vdW-DF2 relaxation of a slab in our DFT code, 9 runs (71 to 73 atoms): 68 to 260 s each on 16 vCPUs (AMD EPYC, Intel Xeon).", "rev-vdW-DF2 single point on a slab in our DFT code, with a search for lower electronic states, 4 runs (71 to 73 atoms): 14 to 801 s each on 16 vCPUs (AMD EPYC, Intel Xeon).", "a search for a fragment's poses with the learned potential PET-MAD (66 atoms): 160 s on 16 vCPUs (AMD EPYC).", "a search for a fragment's poses among spectators with the learned potential PET-MAD (73 atoms): 215 s on 16 vCPUs (AMD EPYC).", "r²SCAN+rVV10 single point on a slab in our DFT code, with a search for lower electronic states, 2 runs (71 to 73 atoms): 102 to 191 s each on 16 vCPUs (AMD EPYC, Intel Xeon).", "optB88-vdW single point on a slab in our DFT code, with a search for lower electronic states, 2 runs (71 to 73 atoms): 24 to 29 s each on 16 vCPUs (AMD EPYC).", "RPBE single point on a slab in our DFT code, with a search for lower electronic states, 2 runs (71 to 73 atoms): 21 to 30 s each on 16 vCPUs (AMD EPYC).", "rev-vdW-DF2 force constants of an adsorbate by finite differences in our DFT code (73 atoms): 123 s on 16 vCPUs (Intel Xeon)."]}